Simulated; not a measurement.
{"formula": "Ca2SnO4", "space_group": "Imma", "property": "point defect", "of": {"defect": "Ca on Sn's site"}, "method": {"name": "HSE06 supercell at one k-point, with the atoms held where r²SCAN left them after a search in PBEsol, and corrected for its size", "program": "VASP 6.6.1, with our DFT code for the band gap and the permittivities, and pydefect 0.10.1 for the correction", "known_error": "This sort of defect wasn't checked systematically, but donors' levels deeper than 0.1 eV were 0.3 eV from measured ones on average, and anion vacancies' 0.5 eV; it binds localised holes less deeply than our study in r²SCAN, by up to 2 eV in the widest gaps."}, "notes": ["Charges from +2 to −2 were calculated, in a supercell of 70 atoms whose images lie 9.5 Å apart. There, at one mean-value k-point, away from Γ, VASP relaxed 14 defect structures with PBEsol, and then, with r²SCAN, the best at each charge that the defect held. A relaxation stops, often at its first step in the second functional, once it is predicted to gain under 4 meV more in the first or 8 meV in the second, and that gain is counted. One that runs out of steps may have up to 50 meV left. The size correction (after Kumagai and Oba) uses a static permittivity of 8.2 to 10.6 by axis.", "VASP then ran HSE06 on three of the defect's structures and on the perfect cell, with the atoms held. Those are the states that were stable in r²SCAN or might become so, and the hybrid hasn't tested any other charge. The valence-band top is the perfect cell's highest level, moved by r²SCAN's step from its k-point to the true top, and the gap of 3.7 eV is HSE06's by our DFT code. These values leave out spin–orbit coupling, which hardly changes the ground state's gap.", "The remaining notes are on the crystal's structure and ground state.", "The gap in r²SCAN is typically 20 to 30% too narrow, by our tests."], "caution": "Some of these results are doubtful; see the notes after them.", "structure": {"cell": {"a": 6.474, "b": 6.645, "c": 9.523}, "sites": [["Ca", "4a", 0, 0, 0], ["Ca", "4e", 0, 0.25, 0.6114], ["Sn", "4c", 0.25, 0.25, 0.25], ["O", "8h", 0, 0.0373, 0.2486], ["O", "8i", 0.24, 0.25, 0.0364]], "relaxed_in": "r²SCAN", "starting_structure": "a guess, made by putting other elements into another crystal's structure, and relaxing or resizing it with learned potentials"}, "values": {"stable_charges": null, "transition_levels": null}, "ground_state": {"method": "r²SCAN", "program": "our DFT code", "energy_above_hull_meV_per_atom": 77, "magnetic_order": "none"}, "notes_on_the_results": {"notes": ["Its levels in HSE06 aren't settled, since not every run finished soundly.", "Counting from the valence-band top, the study from r²SCAN's energies, in the same gap, has (0/−1) not settled; (−1/−2) at 1.74 eV. That study's energy at a charge of −1 isn't plain r²SCAN's, whose self-interaction tends to spread a carrier. The trapped hole's energy is taken from its orbital, as calculated in the same structure without that carrier.", "These further numbers aren't settled. By HSE06's own states, at −1 and −2, (−1/−2) lies 1.27 eV above the valence-band top.", "The remaining notes are on the crystal's structure and ground state.", "The crystal lies 77 meV per atom above another structure of this formula, a measured one (COD 1529022) in space group Pbam."]}, "run_times": {"this_property": ["Our DFT code, r²SCAN single point (14 atoms, 48 k-points): 10 s on 4 vCPUs (AMD EPYC).", "Our DFT code, HSE06 single point with band energies (14 atoms, 48 k-points, bands at 2 k-points): 51 s on 16 vCPUs (AMD EPYC).", "Our DFT code, r²SCAN single point with band energies (14 atoms, 5×5×5 k-mesh, bands at 4 k-points): 15 s on 4 vCPUs (AMD EPYC).", "Our DFT code, r²SCAN DFPT Γ-point phonons, permittivity and Born charges with their ground state (14 atoms, 48 k-points, further k-points of its own for the field's response): 21 s on 16 vCPUs (AMD EPYC).", "pydefect, finite-size charge corrections, 23 runs: 2 to 5 s each on 4 vCPUs (AMD EPYC), summing to 63 s.", "Its runs, timed or not, include those on the perfect crystal, and the semilocal search for the defect's structures."]}}